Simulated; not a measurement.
{"formula": "Rb2VSe5", "space_group": "C2", "property": "magnetic ground state among collinear orders", "method": {"name": "r²SCAN+rVV10", "program": "dft", "known_error": "On insulators without a U in our tests, it told rightly whether a magnet has a net moment or is an antiferromagnet in 124 of 135, missed measured ordered moments by 0.4 μB on average, and gave an order to 9 of 22 that really have none. Its competing phases and elements may have used any of our builds. Put on one zero, their energies agreed within 0.13 meV per atom in nine of ten, but about one magnetic run in fifty ended in another state."}, "notes": ["The moments are spins alone, and a site's is that within a sphere whose radius is about 0.4 of its atom's shortest bond.", "A label such as Se1 counts that element's sites, in the structure's order.", "Without a U, the gap in r²SCAN+rVV10 of a compound with moments on an open d shell can be several times too narrow."], "caution": "Some of these results are doubtful; see the notes after them.", "structure": {"cell": {"a": 15.102, "b": 6.851, "c": 5.193, "beta": 107.16}, "sites": [["Rb", "4c", 0.1551, 0, 0.6459], ["V", "2a", 0, 0.3849, 0], ["Se", "2a", 0, 0.0559, 0], ["Se", "4c", 0.1155, 0.5497, 0.3653], ["Se", "4c", 0.1328, 0.471, 0.8332]], "relaxed_in": "r²SCAN+rVV10", "starting_structure": "a calculated one from the Alexandria database"}, "values": {"magnetic_order": "antiferromagnetic", "kind_of_order_is_decided_in_this_method": true, "net_moment_μB_per_formula_unit": 0.0, "site_moments_μB": {"V": [0.92, -0.92], "Se1": [0.07, -0.07]}, "list_of_orders": [{"order": "the ground state's order (spins opposed in all of the V–V pairs at 5.16 Å, none at 6.87 Å and none at 8.30 Å)", "energy_meV_per_magnetic_atom": -28}, {"order": "spins opposed in all of the V–V pairs at 5.16 Å, none at 6.87 Å and all at 8.30 Å", "energy_meV_per_magnetic_atom": -28}, {"order": "spins opposed in all of the V–V pairs at 5.16 Å, half at 6.87 Å and 1/4 at 8.30 Å", "energy_meV_per_magnetic_atom": -28}, {"order": "spins opposed in all of the V–V pairs at 5.16 Å, half at 6.87 Å and 3/4 at 8.30 Å", "energy_meV_per_magnetic_atom": -27}, {"order": "parallel spins", "energy_meV_per_magnetic_atom": 0}]}, "ground_state": {"method": "r²SCAN+rVV10", "program": "dft", "energy_above_hull_meV_per_atom": 56}, "notes_on_the_results": {"notes": ["By their coarse meshes of k-points, the list's energies can be several meV off.", "Spins are opposed in all of the V–V pairs at 5.19 Å and in none at 6.85 Å. The spins form alternating (001) layers, 5.0 Å apart.", "This is the lowest state found from ten collinear starts. The list's distances and energies, per V, are from rougher runs with fewer k-points, on the structure relaxed from parallel spins. With the two compared states relaxed and with the full k-points, this state lies 7.6 meV per V below parallel spins. The list leaves out further states, from −27 up.", "The list's differences are far larger than the final runs', so its states probably have other fillings of the orbitals, and those differences aren't couplings of the spins."]}}